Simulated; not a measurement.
{"formula": "Y4Mg3Ir", "space_group": "P4/mmm", "property": "plasma frequency and Fermi velocity", "method": {"name": "r²SCAN", "program": "The DFT code and BoltzTraP2 26.3.1", "known_error": "In our tests on 28 metals, its plasma frequencies missed the measured ones by 13% in the median and were mostly too high, most of all in the magnets Fe and FeSn, at 1.7 and 2.6 times the measured."}, "notes": ["BoltzTraP2 interpolated the bands from 670 irreducible k-points. The sums over the Fermi surface are at 300 K, without spin–orbit coupling. The plasma frequency is Drude's, unscreened. All electrons are taken to have one mean free path λ, which isn't calculated. Correlations that make electrons heavier are left out.", "These are the figures of the magnetic order that is given, and can change much with that order."], "caution": "The crystal's structure or ground state is in some doubt; see the notes after the results.", "structure": {"cell": {"a": 3.595, "c": 15.799}, "sites": [["Y", "2g", 0, 0, 0.1312], ["Y", "2g", 0, 0, 0.3997], ["Mg", "1c", 0.5, 0.5, 0], ["Mg", "2h", 0.5, 0.5, 0.2618], ["Ir", "1d", 0.5, 0.5, 0.5]], "relaxed_in": "r²SCAN", "starting_structure": "a calculated one from the Alexandria database"}, "values": {"plasma_frequency_eV": 3.45, "rms_fermi_velocity_1e5_m_per_s": 3.86, "resistivity_times_mean_free_path_1e-16_ohm_m2": 17.8, "lowest_plasma_frequency_eV": 3.07, "highest_plasma_frequency_eV": 3.62, "resistivity_times_mean_free_path_along_best_axis_1e-16_ohm_m2": 16.9, "resistivity_times_mean_free_path_along_worst_axis_1e-16_ohm_m2": 19.9, "spin_polarisation_of_current_percent": -4}, "ground_state": {"method": "r²SCAN", "program": "dft", "energy_above_hull_meV_per_atom": 54, "magnetic_order": "ferromagnetic"}, "notes_on_the_results": {"notes": ["The plasma frequency is 3.62 eV in the ab plane and 3.07 along c, with a root mean square of 3.45.", "The resistivity times λ is 16.9 × 10⁻¹⁶ Ω m² in the ab plane and 19.9 along c, with a harmonic mean of 17.8.", "The mean plasma frequency is 2.39 eV for the majority spin and 2.49 eV for the minority spin, which add in squares. In these sums the two spins have 0.47 and 0.31 states per eV and atom, with root-mean-square velocities of 3.43 and 4.45 × 10⁵ m/s. With one relaxation time, the current's spin polarisation is 4%, in favour of the minority spin.", "The remaining notes are on the crystal's structure and ground state.", "DFT often gives a metal weak moments that the real one lacks, so this one's may not be real."]}, "run_times": {"this_property": ["r²SCAN single point with band energies, 7 runs (8 atoms, 484 k-points, spin-polarised): from 13 s (bands at 45 k-points) to 35 s (bands at 670 k-points) on 16 vCPUs (AMD EPYC), summing to 2.8 min.", "BoltzTraP2, band interpolation and Boltzmann transport, 4 runs (8 atoms, 16 bands): from 5 s (45 irreducible k-points) to 8 s (670 irreducible k-points) on 4 vCPUs (Intel Xeon), summing to 25 s.", "Together these used 46 vCPU-minutes."]}}